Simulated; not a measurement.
{"formula": "Mg3Cd", "space_group": "P6_3/mmc", "property": "sound speeds, the Debye temperature, and rough estimates of the thermal conductivity", "method": {"name": "Christoffel's equation for sound, starting from the crystal as relaxed in vdW-DF3-opt2", "program": "VASP 6.6.1", "run_in": "vdW-DF3-opt2", "by_quantity": ["Debye temperature, longitudinal speed of sound, transverse speed of sound: vdW-DF3-opt2, from the elastic constants"], "in_general": "The elastic constants, from strained cells in the ground state's own method, give the speeds and the Debye temperature. Cahill's model gives the conductivity of a glass, and Slack's formula a rough one for the crystal, with no scattering calculated and the anharmonicity guessed from Poisson's ratio. In our test on 51 measured crystals, with r²SCAN's elastic constants, Slack's was typically off by a factor of 2.6, either way. The ground state's own program gives the stresses. Our own scripts fit the elastic constants to them, and apply the published formulas."}, "structure": {"cell": {"a": 6.254, "c": 5.062}, "sites": [["Mg", "6h", 0.8321, 0.6642, 0.25], ["Cd", "2c", "1/3", "2/3", 0.25]], "relaxed_in": "vdW-DF3-opt2", "starting_structure": "a calculated one from the Materials Project"}, "values": {"longitudinal_sound_speed_of_a_polycrystal_in_km/s": 4.35, "shear_sound_speed_of_a_polycrystal_in_km/s": 2.35, "Debye_mean_of_the_sound_speeds_in_km/s": 2.63, "highest_sound_speed_in_any_direction_in_km/s": 4.36, "lowest_sound_speed_in_any_direction_in_km/s": 2.25, "acoustic_impedance_of_a_polycrystal_in_MRayl": 15.6, "Debye_temperature_from_the_elastic_constants_in_K": 282, "least_lattice_thermal_conductivity_at_300_K_by_Cahill's_model_in_W/(m_K)": 0.61, "lattice_thermal_conductivity_at_300_K_by_Slack's_formula_in_W/(m_K)": null}, "notes_on_the_results": {"notes": ["Sound, from the elastic constants by VASP's vdW-DF3-opt2: in a polycrystal 4.35 km/s lengthwise and 2.35 in shear, from a bulk modulus of 41.3 GPa, a shear modulus of 19.9 GPa and a density of 3.59 g/cm³. Its acoustic impedance is 15.6 MRayl.", "The three waves' speeds in km/s are 4.36, 2.41 and 2.25 along a; 4.34, 2.41 and 2.41 along c. Over all directions they range from 2.25 to 4.36.", "Debye temperature: 282 K, from a mean speed of 2.63 km/s, which is over the single crystal's directions and weights the slowest waves most.", "Cahill's model gives 0.61 W/(m K) at 300 K for the conductivity that its lattice would have as a glass, which is roughly the least that it could have.", "In vdW-DF3-opt2 it is a metal, whose electrons carry and scatter heat, so Slack's estimate is left out."]}, "run_times": {"this_calculation": ["The learned potential PET-OMat, finite-difference Hessian to precondition DFT's relaxation, 4 runs (8 atoms): 7 to 9 s each on 4 vCPUs (AMD EPYC), summing to 31 s.", "VASP, vdW-DF3-opt2 relaxation in a fixed cell for the elastic constants, 4 runs (8 atoms, 1,694 k-points): from 4.9 min (2 steps) to 35 min (3 steps) on 16 vCPUs, summing to 69 min.", "Together these used 18 vCPU-hours."]}}